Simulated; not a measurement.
{"formula": "MgTi6S12", "space_group": "C2/m", "property": "relaxed structure and formation energy", "method": {"name": "r²SCAN", "program": "dft", "known_error": "On compounds other than oxides and halides in our tests, it missed measured formation enthalpies by 0.06 eV per atom and volumes by 1.6% on average. Its competing phases and elements may have used any of our builds. Put on one zero, their energies agreed within 0.13 meV per atom in nine of ten, but about one magnetic run in fifty ended in another state."}, "notes": ["A learned potential took the relaxation's first steps, and DFT finished it. No distortion of lower symmetry was looked for, except any that an order of spins or orbitals brings, so the crystal may be unstable against one.", "The hull is built from a list of measured and predicted phases of these elements, in the same method. Most of those were relaxed by a learned potential and then loosely by DFT, which in a few left the potential's cell as it was.", "In our tests the cohesive energies of 22 transition metals missed by 0.4 eV per atom on average, and a compound carries its elements' errors in proportion.", "The states at the Fermi level are averaged over about 0.1 eV.", "A label such as Ti1 counts that element's sites, in the structure's order.", "The formation energy is relative to hcp Mg, ω-Ti (lower in r²SCAN than its usual form) and orthorhombic S₈.", "Our list of phases has no other structure of this formula, so none was compared."], "structure": {"cell": {"a": 13.543, "b": 10.262, "c": 5.936, "beta": 115.66}, "sites": [["Mg", "2a", 0, 0, 0], ["Ti", "4i", 0.2623, 0, 0.2565], ["Ti", "8j", 0.2476, 0.3336, 0.2562], ["S", "4i", 0.1351, 0, 0.4646], ["S", "4i", 0.3687, 0, 0.0264], ["S", "8j", 0.1309, 0.3307, 0.4663], ["S", "8j", 0.1359, 0.1651, 0.9693]], "relaxed_in": "r²SCAN", "before_relaxation": {"source": "a guess, made by putting other elements into another crystal's structure, and relaxing or resizing it with learned potentials", "space_group": "C2/m", "cell": {"a": 13.518, "b": 10.278, "c": 5.94, "beta": 115.66}, "sites": [["Mg", "2a", 0, 0, 0], ["Ti", "4i", 0.2619, 0, 0.253], ["Ti", "8j", 0.2484, 0.3332, 0.2578], ["S", "4i", 0.1346, 0, 0.4628], ["S", "4i", 0.3685, 0, 0.024], ["S", "8j", 0.1309, 0.3313, 0.4666], ["S", "8j", 0.1354, 0.1652, 0.9688]]}}, "values": {"formation_energy_eV_per_atom": -1.559, "energy_above_hull_meV_per_atom": 1, "cohesive_energy_eV_per_atom": 4.99, "band_gap_eV": 0.0, "states_at_fermi_level_per_eV_per_atom": 0.48, "unenhanced_sommerfeld_coefficient_mJ_per_K2_per_mol_of_atoms": 1.12, "density_g_per_cm3": 3.11, "volume_Å3_per_atom": 19.57, "magnetic_order": "none", "dimensions_of_bonding": 3, "is_polar": false, "nearest_neighbours_Å": {"Ti–S": 2.38, "Mg–S": 2.57}, "neighbours": {"Mg": "6 S at 2.57 Å [MgS₆ octahedron, angles 83 to 97°]", "Ti1 and Ti2": "6 S at 2.38 to 2.52 Å [TiS₆ octahedron, angles 86 to 93°]", "S1 and S4": "3 Ti at 2.43 to 2.52 Å and 1 Mg at 2.57 Å", "S2 and S3": "3 Ti at 2.38 to 2.43 Å"}, "shortest_distances_of_other_pairs_Å": {"Mg–Ti": 3.2, "Ti–Ti": 3.34}, "lowest_mixture_of_other_formulas": [{"formula": "MgTi8S16", "space_group": "P-3m1", "share_of_atoms": 0.877, "formation_energy_eV_per_atom": -1.547, "structure_is_by_analogy": true}, {"formula": "Ti2S3", "space_group": "Cc", "share_of_atoms": 0.088, "formation_energy_eV_per_atom": -1.641, "structure_is_by_analogy": true}, {"formula": "MgS", "space_group": "Fm-3m", "share_of_atoms": 0.035, "formation_energy_eV_per_atom": -1.677, "structure_is_from": "the Materials Project"}], "energy_above_that_mixture_meV_per_atom": 1}, "notes_on_the_results": {"notes": ["Through its 6 S, Mg shares faces with 2 Ti, and corners with 12 Ti. Through its 6 S, Ti1 shares a face with 1 Mg, and edges with 6 Ti. Through its 6 S, Ti2 shares edges with 6 Ti, and corners with 3 Mg.", "The relaxed crystal is itself among the listed phases, one built by analogy with a form of AgTi₆S₁₂.", "No lower state came from starting with parallel or opposed spins.", "Its Fermi level lies about 0.4 eV above a gap of about 0.4 eV, with 2 electrons between them for every 19 atoms."]}, "run_times": {"relaxation_and_ground_state": ["The learned potential PET-MAD, first guess at the structure, which DFT may not use (19 atoms): 8 s on 4 vCPUs (AMD EPYC).", "r²SCAN single point (19 atoms, 30 k-points, spin-polarised): 27 s on 4 vCPUs (AMD EPYC).", "r²SCAN single point, 11 runs: from 9 s (19 atoms, 96 k-points, light settings) to 26 s (19 atoms, 96 k-points, spin-polarised, light settings) on 16 vCPUs (AMD EPYC), summing to 2.8 min.", "r²SCAN relaxation (19 atoms, 120 k-points, 6 steps): 19 s on 16 vCPUs (AMD EPYC).", "r²SCAN single point with band energies (19 atoms, 147 k-points, bands at 198 k-points): 22 s on 16 vCPUs (AMD EPYC).", "Together these used 58 vCPU-minutes."]}}